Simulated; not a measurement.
{"formula": "Gd3Ga5O12", "space_group": "Ia-3d", "property": "a lanthanide's 4f levels, the gap with them, and whether a valence holds", "method": {"name": "r²SCAN+U on the 4f shell, starting from the crystal as relaxed in r²SCAN", "program": "our DFT code", "settings": {"U": 5, "valence": 3}, "run_in": "r²SCAN+U, with Gd³⁺ and U = 5 eV", "in_general": "The crystal is recalculated, unmoved, with U on the 4f electrons, their spins usually parallel, without spin–orbit coupling or multiplets. Gaps are mostly too narrow: at U = 5 eV, EuO gets 0.3 eV in its measured cell, against 0.9 measured (Steeneken, arXiv:1203.6771), and less if relaxed without U. Trivalent ions' 4f levels lie too low against anions' states (empty ones by 1.5–2.5 eV in four oxides), widening Ce³⁺'s gaps. Our DFT code or VASP gives the states and their weights on the 4f shell, and our own scripts steer the shell to its valence and read the levels from those weights.", "caveats": ["This method tends to put a trivalent ion's 4f levels too low against an anion's states. At U = 5 eV, measured gaps put that error at 1.5 to 2.5 eV for the empty levels of four oxides. Filled levels seem at least as far off, and the error may be different beside other anions.", "The U of 5 eV was chosen here among published values, partly by the measured gaps of the lanthanides' sesquioxides, which may have included this crystal."]}, "values": {"band_gap_with_the_4f_electrons_by_r²SCAN+U_in_eV": 3.97, "position_of_the_highest_filled_4f_level_by_r²SCAN+U_in_eV": -4.5, "position_of_the_lowest_empty_4f_level_by_r²SCAN+U_in_eV": 7.3, "whether_the_4f_shell_keeps_its_valence_in_r²SCAN+U": true}, "structure": {"cell": {"a": 12.376}, "sites": [["Gd", "24c", 0.125, 0, 0.25], ["Ga", "16a", 0, 0, 0], ["Ga", "24d", 0.375, 0, 0.25], ["O", "96h", 0.0287, 0.0539, 0.6493]], "relaxed_in": "r²SCAN", "starting_structure": "a measured one from the Crystallography Open Database"}, "notes_on_the_results": {"notes": ["4f levels: our DFT code calculated the crystal again in r²SCAN+U, with U − J = 5 eV on Gd's 4f electrons, which are in the valence, without spin–orbit coupling and without moving an atom. It started Gd as Gd³⁺, 4f⁷, with all 4f spins parallel.", "The shell keeps that count. Its empty orbitals take 0.04 electrons more, by mixing with the neighbours' states.", "The highest filled 4f level is centred 4.5 eV below the top of the filled states that are less than half 4f, and the lowest empty one 7.3 eV above that top. This method tends to put a trivalent ion's 4f levels too low against an anion's states. At U = 5 eV, measured gaps put that error at 1.5 to 2.5 eV for the empty levels of four oxides. Filled levels seem at least as far off, and the error may be different beside other anions.", "Band gap with the 4f electrons: 3.97 eV, from states that are 1% 4f to states that are 0% 4f.", "The spin moment on Gd is 6.91 μB, and the net spin moment 21.00 μB per formula unit."]}, "run_times": {"this_calculation": ["Our DFT code, r²SCAN+U ground state and band edges (80 atoms, 2×2×2 k-mesh, spin-polarised): 4.5 min on 32 vCPUs (Intel Xeon)."]}}